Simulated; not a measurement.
{"formula": "SrAu2ZnAl", "space_group": "I-4m2", "property": "plasma frequency and Fermi velocity", "method": {"name": "r²SCAN", "program": "The DFT code and BoltzTraP2 26.3.1", "known_error": "In our tests on 28 metals, its plasma frequencies missed the measured ones by 13% in the median and were mostly too high, most of all in the magnets Fe and FeSn, at 1.7 and 2.6 times the measured."}, "notes": ["BoltzTraP2 interpolated the bands from 1183 irreducible k-points. The sums over the Fermi surface are at 300 K, without spin–orbit coupling. The plasma frequency is Drude's, unscreened. All electrons are taken to have one mean free path λ, which isn't calculated. Correlations that make electrons heavier are left out."], "values": {"plasma_frequency_eV": 5.79, "rms_fermi_velocity_1e5_m_per_s": 7.59, "resistivity_times_mean_free_path_1e-16_ohm_m2": 12.1, "lowest_plasma_frequency_eV": 4.14, "highest_plasma_frequency_eV": 6.46, "resistivity_times_mean_free_path_along_best_axis_1e-16_ohm_m2": 9.5, "resistivity_times_mean_free_path_along_worst_axis_1e-16_ohm_m2": 27.0}, "structure": {"cell": {"a": 4.34, "c": 11.388}, "sites": [["Sr", "2a", 0, 0, 0], ["Au", "4e", 0, 0, 0.3753], ["Zn", "2c", 0, 0.5, 0.25], ["Al", "2d", 0, 0.5, 0.75]], "relaxed_in": "r²SCAN", "starting_structure": "a calculated one from the Alexandria database"}, "ground_state": {"method": "r²SCAN", "program": "dft", "energy_above_hull_meV_per_atom": 10, "magnetic_order": "none"}, "notes_on_the_results": {"notes": ["The plasma frequency is 6.46 eV in the ab plane and 4.14 along c, with a root mean square of 5.79. On their own k-mesh, these sums have 0.48 states per eV and atom at the Fermi level.", "The resistivity times λ is 9.50 × 10⁻¹⁶ Ω m² in the ab plane and 27.0 along c, with a harmonic mean of 12.1."]}, "run_times": {"this_property": ["r²SCAN single point with band energies, 5 runs (5 atoms, 400 k-points): from 14 s (bands at 87 k-points) to 34 s (bands at 320 k-points) on 4 vCPUs (AMD EPYC), summing to 2.0 min.", "r²SCAN single point with band energies, 2 runs (5 atoms, 400 k-points): 8 s (bands at 444 k-points) and 17 s (bands at 1,183 k-points) on 16 vCPUs (AMD EPYC).", "BoltzTraP2, band interpolation and Boltzmann transport, 4 runs (5 atoms, 5 bands): from 12 s (87 irreducible k-points) to 23 s (1,183 irreducible k-points) on 4 vCPUs (AMD EPYC), summing to 64 s.", "Together these used 19 vCPU-minutes."]}}